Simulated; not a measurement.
{"formula": "BaMnGa3", "space_group": "Pm-3m", "property": "electric field gradients and quadrupole couplings", "method": {"name": "r²SCAN", "program": "dft", "known_error": "In our tests on 74 crystals, none a known magnet or with a U, 83 quadrupole couplings lay typically 10% from the measured ones, but small ones can be far off, and in four salts with nearly degenerate d orbitals Fe's Mössbauer splittings were mostly 1.6 to 3 times too large."}, "notes": ["The gradients are for atoms at rest. Vzz is the tensor's principal value of largest size. A coupling is the size of eQVzz/h, for the isotope's tabulated quadrupole moment Q (Stone, IAEA, INDC(NDS)-0833, 2021).", "The gradients are those of the magnetic state, whose order, uneven filling of the orbitals or slight distortion can give a site a gradient or an asymmetry that the structure's symmetry forbids. Where it makes a site's atoms differ, the largest is given. An NQR line leaves out the hyperfine field of that order, which would split it.", "The remaining notes are on the crystal's structure and ground state.", "r²SCAN can give a metal moments that are too large, or that the real one lacks, and can choose the wrong order."], "structure": {"cell": {"a": 4.821}, "sites": [["Ba", "1a", 0, 0, 0], ["Mn", "1b", 0.5, 0.5, 0.5], ["Ga", "3c", 0, 0.5, 0.5]], "relaxed_in": "r²SCAN", "starting_structure": "a calculated one from the Alexandria database"}, "values": {"sites": {"Ba": {"Vzz_1e21_V_per_m2": 0.0}, "Mn": {"Vzz_1e21_V_per_m2": 0.0}, "Ga": {"Vzz_1e21_V_per_m2": -15.7, "asymmetry": 0.0, "Vzz_axis": "along ⟨100⟩ (towards a neighbouring Mn)", "isotope": "69Ga", "quadrupole_coupling_size_MHz": 64.9, "highest_NQR_line_MHz": 32.4}}}, "ground_state": {"method": "r²SCAN", "program": "dft", "energy_above_hull_meV_per_atom": 81, "magnetic_order": "antiferromagnetic"}, "notes_on_the_results": {"notes": ["Among the atoms of Ga, Vzz lies along 3 different directions.", "By Löwdin's projections, Ga's p orbital along the axis of Vzz holds 0.84 electrons, and the two across it 0.59 each on average. These counts move charge from anions to cations, so they compare only between sites with like neighbours, and to about 0.03 electron. In our tests such counts followed large changes of a gradient, but not always those of about 10%."]}, "run_times": {"this_property": ["r²SCAN single point with electric field gradients, 2 runs (10 atoms, spin-polarised): 14 s (1,024 k-points) and 17 s (12×12×12 k-mesh) on 16 vCPUs (AMD EPYC).", "r²SCAN single point (10 atoms, 432 k-points, spin-polarised): 24 s on 4 vCPUs (AMD EPYC).", "Together these used 9.9 vCPU-minutes."]}}